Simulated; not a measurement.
{"formula": "YMgInSn", "space_group": "Pmmm", "property": "plasma frequency and Fermi velocity", "method": {"name": "r²SCAN", "program": "The DFT code and BoltzTraP2 26.3.1", "known_error": "In our tests on 28 metals, its plasma frequencies missed the measured ones by 13% in the median and were mostly too high, most of all in the magnets Fe and FeSn, at 1.7 and 2.6 times the measured."}, "notes": ["BoltzTraP2 interpolated the bands from 6468 irreducible k-points. The sums over the Fermi surface are at 300 K, without spin–orbit coupling. The plasma frequency is Drude's, unscreened. All electrons are taken to have one mean free path λ, which isn't calculated. Correlations that make electrons heavier are left out."], "values": {"plasma_frequency_eV": 5.8, "rms_fermi_velocity_1e5_m_per_s": 8.58, "resistivity_times_mean_free_path_1e-16_ohm_m2": 13.2, "lowest_plasma_frequency_eV": 5.64, "highest_plasma_frequency_eV": 6.02, "resistivity_times_mean_free_path_along_best_axis_1e-16_ohm_m2": 12.2, "resistivity_times_mean_free_path_along_worst_axis_1e-16_ohm_m2": 14.3}, "structure": {"cell": {"a": 4.426, "b": 4.625, "c": 4.738}, "sites": [["Y", "1a", 0, 0, 0], ["Mg", "1g", 0, 0.5, 0.5], ["In", "1d", 0.5, 0, 0.5], ["Sn", "1f", 0.5, 0.5, 0]], "relaxed_in": "r²SCAN", "starting_structure": "a calculated one from the Alexandria database"}, "ground_state": {"method": "r²SCAN", "program": "dft", "energy_above_hull_meV_per_atom": 35, "magnetic_order": "none"}, "notes_on_the_results": {"notes": ["The plasma frequency is 6.02 eV along a, 5.74 along c and 5.64 along b, with a root mean square of 5.80. On their own k-mesh, these sums have 0.42 states per eV and atom at the Fermi level.", "The resistivity times λ is 12.2 × 10⁻¹⁶ Ω m² along a, 13.3 along c and 14.3 along b, with a harmonic mean of 13.2."]}, "run_times": {"this_property": ["r²SCAN single point with band energies, 6 runs (4 atoms, 432 k-points): from 8 s (bands at 341 k-points) to 16 s (bands at 320 k-points) on 4 vCPUs (AMD EPYC), summing to 76 s.", "r²SCAN single point with band energies, 4 runs (4 atoms, 432 k-points): from 10 s (bands at 896 k-points) to 24 s (bands at 3,234 k-points) on 16 vCPUs (AMD EPYC), summing to 69 s.", "BoltzTraP2, band interpolation and Boltzmann transport, 4 runs (4 atoms, 3 bands): from 7 s (341 irreducible k-points) to 29 s (2,310 irreducible k-points) on 4 vCPUs (AMD EPYC), summing to 55 s.", "BoltzTraP2, band interpolation and Boltzmann transport (4 atoms, 3 bands, 6,468 irreducible k-points): 2.1 min on 32 vCPUs (AMD EPYC).", "Together these used 95 vCPU-minutes."]}}